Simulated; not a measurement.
{"material": "amorphous La₅₆Y₄₄ oxynitride with 26% N", "family": "amorphous high-κ oxides", "design": {"base": "La", "second": "Y", "second_percent": 44, "third": null, "third_percent": 0, "fourth": null, "fourth_percent": 0, "nitrogen": 26}, "nominal_atomic_percent": {"La": 24.06, "N": 14.83, "O": 42.21, "Y": 18.9}, "method": "One cell of this glass, which learned potentials quenched from the melt and DFT then relaxed. One cell's values scatter about the glass's. Springs kept the hot anions from pairing. So fast a quench leaves more disorder than a real glass has, and the composition may really crystallise or unmix. VASP then calculated the cells in r²SCAN+rVV10 at one k-point, without spin. A cell counts as relaxed if no force is over 0.15 eV/Å. A learned potential proposes how the ions follow a strain or a field, and directions in which it slides are pinned. That can leave one cell's modulus a fifth too high. The moduli are Voigt's averages, an upper bound. Neighbours are counted within 1.32 times the cation's usual distance to its three nearest anions, and their means are over the cations. The mean bond length averages each kind of bond's median. The formation energy is from the elements' crystals and molecules, whose runs had their own cutoff and k-meshes, with no correction. The electrons' responses are plain r²SCAN's. The spectrum is of independent electrons on a finer mesh, with the empty bands raised by HSE06's shift. Tauc's line is fitted where α is 30,000 to 200,000 per cm, and no gap is given where it ends well below the cells' lowest transitions. The index is at 633 nm, from ε∞ in a finite field, with that spectrum's dispersion.", "check_against_measurements": {"summary": "Against measurements on dense films and bulk glasses of oxides and oxynitrides, this method's mean error, and its root-mean-square error in a change, were: density 1% low and 5% (45 cases); Young's modulus 18% low and 21% (29 cases); index 1% high and 3% (34 cases); dielectric constant κ 3% low and 37% (76 cases); Tauc gap 13% low and 23% (31 cases, and 1 with no value). Over amorphous materials of all sorts, they were 1% high and 2% for 50 bond lengths, and 1% high and 13% for 53 coordination numbers. No formation energy or thermal conductivity was compared.", "properties": {"density": {"bar": "met", "least_change_taken_as_resolved": "12%"}, "Young's modulus": {"bar": "missed, with an error in a change of 21% (23% among films), against a bar of 11% and 64% for predicting no change", "least_change_taken_as_resolved": "26%"}, "refractive index": {"bar": "missed, with an error in a change of 4.1% among films, against a bar of 3.5% and 19% for predicting no change", "least_change_taken_as_resolved": "7%"}, "dielectric constant κ": {"bar": "missed, with an error in a change of 37% (45% among films), against a bar of 15% and 90% for predicting no change", "least_change_taken_as_resolved": "57%"}, "Tauc gap": {"bar": "missed, with an error in a change of 23%, against a bar of 9% and 39% for predicting no change", "least_change_taken_as_resolved": "26%"}, "mean bond length": {"bar": "missed, with an error in a change of 2.7% among films, against a bar of 2% and 22% for predicting no change", "least_change_taken_as_resolved": "4%"}, "mean coordination number": {"bar": "missed, with an error in a change of 13% (15% among films), against a bar of 10% and 69% for predicting no change", "least_change_taken_as_resolved": "17%"}}}, "known_limit": "In the comparison with measurements, five of nine films with much La or Zr had a calculated κ of 1.6 to 1.8 times the measured one, though two of LaLuO₃ had a third too little. So a rise in κ that comes from adding either may not be real.", "atoms_in_the_cell": {"La": 24, "N": 15, "O": 42, "Y": 19}, "density_g_per_cm3": 5.67, "youngs_modulus_gpa": 75.652, "mean_coordination": 5.465, "mean_bond_length_angstrom": 2.386, "formation_energy_ev_per_atom": -3.046, "bulk_modulus_gpa": 80.525, "shear_modulus_gpa": 28.156, "failures": [], "structure_from_the_learned_potential": {"cubic_cell_side_angstrom": 12.001, "positions_angstrom": {"La": [[8.141, 8.956, 10.429], [7.0, 4.795, 5.231], [6.421, 1.5, 3.823], [3.541, 10.517, 4.377], [0.475, 0.606, 10.995], [4.398, 8.15, 8.542], [0.411, 11.187, 2.173], [7.036, 5.622, 8.949], [3.825, 3.985, 7.135], [0.724, 6.0, 7.545], [3.589, 6.982, 5.243], [5.355, 7.62, 0.247], [9.462, 11.185, 4.326], [3.339, 1.259, 1.809], [6.924, 10.34, 6.731], [0.496, 2.813, 8.192], [9.053, 0.001, 0.377], [9.399, 3.162, 10.301], [9.883, 2.538, 2.388], [9.738, 2.348, 6.217], [6.864, 7.816, 4.001], [8.569, 5.603, 0.864], [11.151, 6.041, 10.771], [6.65, 1.683, 8.015]], "N": [[10.4, 1.619, 8.569], [9.759, 7.741, 0.196], [7.222, 10.852, 11.587], [8.399, 0.268, 6.365], [8.585, 9.49, 8.167], [7.096, 3.296, 9.739], [3.576, 6.683, 1.29], [1.975, 7.884, 6.887], [1.989, 0.204, 3.609], [5.668, 11.559, 8.284], [2.388, 4.451, 9.006], [6.201, 7.628, 9.912], [0.95, 5.78, 0.267], [8.614, 9.038, 4.908], [5.027, 11.848, 3.16]], "O": [[3.319, 7.76, 10.5], [11.146, 6.989, 6.028], [3.4, 10.303, 9.386], [11.166, 4.527, 9.078], [2.275, 5.02, 5.631], [11.617, 7.278, 3.298], [11.902, 7.899, 9.37], [11.614, 3.999, 3.151], [11.545, 4.073, 6.01], [10.116, 10.878, 10.552], [4.143, 4.089, 11.755], [10.467, 4.105, 0.487], [8.299, 2.389, 0.468], [4.826, 1.277, 11.407], [7.975, 0.208, 2.63], [1.667, 2.429, 11.799], [5.218, 8.861, 5.412], [11.245, 1.11, 1.126], [8.783, 5.535, 10.48], [11.631, 10.558, 7.118], [5.331, 5.742, 3.976], [11.739, 10.387, 4.31], [10.918, 1.232, 4.607], [4.615, 10.011, 0.332], [8.134, 6.089, 6.753], [1.712, 2.01, 6.286], [2.477, 3.52, 2.636], [5.44, 2.707, 2.168], [10.104, 10.417, 1.897], [6.367, 5.272, 0.839], [0.859, 10.432, 10.253], [0.88, 9.083, 0.802], [2.057, 11.696, 0.494], [2.435, 10.956, 6.487], [1.89, 1.145, 9.258], [4.35, 2.12, 8.345], [8.827, 3.605, 4.317], [6.918, 8.636, 1.945], [2.286, 8.422, 3.827], [6.082, 2.899, 5.999], [5.033, 6.011, 7.255], [8.8, 6.392, 3.214]], "Y": [[11.339, 9.172, 11.195], [0.75, 0.087, 5.525], [5.353, 11.334, 10.553], [1.491, 7.292, 1.885], [3.444, 0.113, 8.012], [1.202, 9.565, 8.239], [6.293, 10.694, 1.67], [3.297, 2.621, 10.313], [1.248, 3.359, 4.586], [4.41, 4.765, 2.064], [2.794, 5.727, 11.094], [0.448, 8.507, 5.052], [2.606, 9.755, 11.472], [9.946, 11.364, 8.26], [9.313, 7.942, 6.744], [9.855, 8.314, 2.346], [10.568, 5.51, 4.391], [0.688, 3.824, 1.141], [6.202, 3.011, 11.919]]}}, "structure_relaxed_by_dft": {"cubic_cell_side_angstrom": 12.003, "positions_angstrom": {"La": [[8.116, 8.951, 10.444], [6.972, 4.833, 5.289], [6.428, 1.523, 3.83], [3.547, 10.517, 4.394], [0.453, 0.603, 10.975], [4.372, 8.152, 8.566], [0.419, 11.2, 2.175], [7.048, 5.632, 8.952], [3.826, 3.969, 7.13], [0.732, 5.989, 7.518], [3.608, 6.976, 5.242], [5.353, 7.63, 0.259], [9.473, 11.175, 4.329], [3.34, 1.282, 1.833], [6.916, 10.31, 6.735], [0.492, 2.806, 8.206], [9.065, 12.0, 0.384], [9.395, 3.161, 10.305], [9.875, 2.557, 2.387], [9.703, 2.337, 6.228], [6.896, 7.807, 3.966], [8.563, 5.595, 0.84], [11.163, 6.051, 10.761], [6.637, 1.665, 8.022]], "N": [[10.432, 1.59, 8.62], [9.776, 7.744, 0.176], [7.234, 10.871, 11.58], [8.409, 0.243, 6.367], [8.569, 9.487, 8.202], [7.102, 3.292, 9.719], [3.583, 6.694, 1.305], [2.004, 7.86, 6.899], [1.987, 0.221, 3.622], [5.658, 11.541, 8.265], [2.438, 4.465, 9.007], [6.173, 7.619, 9.919], [0.953, 5.798, 0.261], [8.614, 9.038, 4.944], [5.045, 11.853, 3.197]], "O": [[3.263, 7.783, 10.507], [11.171, 6.997, 6.018], [3.404, 10.322, 9.412], [11.179, 4.506, 9.102], [2.263, 5.009, 5.627], [11.644, 7.271, 3.303], [11.856, 7.907, 9.336], [11.607, 4.022, 3.15], [11.537, 4.066, 6.012], [10.144, 10.89, 10.57], [4.121, 4.07, 11.782], [10.481, 4.109, 0.469], [8.291, 2.42, 0.481], [4.837, 1.272, 11.391], [8.008, 0.246, 2.646], [1.608, 2.473, 11.739], [5.231, 8.847, 5.362], [11.243, 1.113, 1.142], [8.795, 5.552, 10.456], [11.597, 10.498, 7.116], [5.34, 5.735, 3.967], [11.748, 10.386, 4.309], [10.916, 1.24, 4.64], [4.62, 10.031, 0.332], [8.203, 6.114, 6.754], [1.702, 2.003, 6.296], [2.466, 3.519, 2.636], [5.436, 2.708, 2.161], [10.119, 10.416, 1.872], [6.351, 5.28, 0.829], [0.858, 10.419, 10.252], [0.88, 9.084, 0.812], [2.055, 11.722, 0.496], [2.399, 10.936, 6.499], [1.892, 1.135, 9.261], [4.344, 2.099, 8.342], [8.823, 3.628, 4.342], [6.91, 8.671, 1.927], [2.296, 8.442, 3.822], [6.107, 2.9, 6.024], [5.092, 5.969, 7.159], [8.827, 6.401, 3.167]], "Y": [[11.342, 9.17, 11.194], [0.743, 0.083, 5.524], [5.354, 11.329, 10.544], [1.498, 7.288, 1.89], [3.42, 0.106, 8.013], [1.191, 9.545, 8.244], [6.28, 10.722, 1.662], [3.297, 2.619, 10.314], [1.222, 3.343, 4.589], [4.412, 4.771, 2.069], [2.801, 5.727, 11.101], [0.464, 8.512, 5.05], [2.602, 9.775, 11.488], [9.938, 11.348, 8.278], [9.37, 7.973, 6.778], [9.898, 8.302, 2.32], [10.55, 5.506, 4.414], [0.673, 3.835, 1.134], [6.193, 3.013, 11.921]]}}, "run_times": ["melt and quench on the learned potential PET-MAD-S 1.6 (with VASP's single points, to correct its pressure), 6 runs (98 to 100 atoms): 4,513 to 14,765 s each on 4 vCPUs (AMD EPYC, Intel Xeon).", "r²SCAN+rVV10 relaxation in VASP, 6 runs (98 to 100 atoms): 763 to 1,974 s each on 16 vCPUs (AMD EPYC, Intel Xeon).", "r²SCAN response to a field in VASP, 4 runs (98 to 100 atoms): 3,227 to 5,856 s each on 16 vCPUs (AMD EPYC, Intel Xeon).", "r²SCAN+rVV10 force constants in VASP, 4 runs (98 to 100 atoms): 1,086 to 3,966 s each on 16 vCPUs (AMD EPYC, Intel Xeon).", "r²SCAN+rVV10 elastic constants in VASP, 6 runs (98 to 100 atoms): 1,727 to 3,681 s each on 16 vCPUs (AMD EPYC).", "HSE06 levels in VASP, 4 runs (98 to 100 atoms): 383 to 687 s each on 16 vCPUs (AMD EPYC, Intel Xeon).", "r²SCAN optical spectrum in VASP, 4 runs (98 to 100 atoms): 1,074 to 2,406 s each on 16 vCPUs (AMD EPYC, Intel Xeon)."]}